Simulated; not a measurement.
{"material": "amorphous In₄₃Ge₂₂Sn₁₉Si₁₆ oxide", "nominal_atomic_percent": {"Ge": 7.9, "In": 15.44, "O": 64.09, "Si": 5.75, "Sn": 6.82}, "how_its_cells_were_made": "The learned potential PET-MAD-S 1.6 cooled 6 melts of about 103 atoms (starting temperature 3000 to 3600 K) at 66 to 78 K/ps, with its pressure corrected to DFT's, to 45% of their starting temperature, and then to 300 K in a few ps. VASP, in r²SCAN+rVV10 without spin, then relaxed each glass's atoms and volume at 0 K. Springs kept the hot anions from pairing. So fast a quench leaves more disorder than a real glass has, and the composition may really crystallise or unmix.", "cell": "Number 6 of 6. One cell's values scatter about the glass's.", "atoms_in_the_cell": {"Ge": 8, "In": 16, "O": 66, "Si": 6, "Sn": 7}, "structure": {"method": "A learned potential's quench, last relaxed in r²SCAN+rVV10 by our DFT code.", "cubic_cell_side_angstrom": 11.146, "positions_angstrom": {"Ge": [[10.97, 10.74, 5.69], [2.61, 7.21, 4.36], [9.22, 0.87, 7.44], [0.07, 8.61, 9.34], [2.48, 7.17, 9.99], [6.48, 8.83, 1.23], [8.25, 5.14, 9.63], [2.89, 9.94, 5.99]], "In": [[4.05, 1.62, 3.06], [6.41, 3.08, 11.0], [3.03, 10.31, 0.43], [4.78, 5.11, 8.79], [1.31, 5.98, 1.7], [1.52, 6.13, 6.94], [5.18, 4.65, 5.4], [7.41, 1.07, 2.61], [7.83, 0.12, 10.45], [0.45, 0.88, 9.52], [6.49, 2.31, 7.63], [9.35, 3.31, 1.32], [5.18, 8.78, 9.13], [2.27, 3.92, 4.04], [7.39, 9.78, 6.56], [0.46, 4.24, 10.11]], "O": [[2.41, 3.12, 11.07], [0.24, 10.92, 4.02], [1.3, 7.46, 8.64], [5.78, 0.7, 3.7], [9.03, 2.66, 7.64], [2.62, 1.2, 8.53], [9.49, 0.33, 9.11], [3.66, 11.11, 4.98], [9.71, 8.29, 8.52], [4.75, 2.65, 1.27], [6.85, 4.23, 8.96], [6.57, 1.56, 9.61], [7.06, 3.72, 5.5], [9.51, 10.27, 6.53], [7.91, 7.99, 2.06], [8.61, 5.58, 4.18], [1.19, 9.89, 6.31], [5.35, 8.49, 2.51], [10.79, 2.33, 10.78], [7.31, 9.45, 8.78], [10.32, 10.22, 1.68], [0.67, 2.97, 8.38], [10.86, 1.16, 6.6], [1.52, 3.23, 5.93], [3.08, 4.68, 1.95], [9.92, 5.06, 9.21], [0.12, 4.18, 1.19], [3.39, 9.9, 7.67], [3.99, 7.04, 9.09], [2.57, 4.89, 8.24], [2.73, 8.39, 11.13], [3.17, 5.76, 5.27], [10.6, 6.88, 2.28], [4.31, 10.64, 9.85], [4.16, 3.22, 4.4], [0.88, 10.09, 9.15], [7.71, 6.82, 9.43], [4.7, 4.47, 10.76], [10.81, 5.4, 6.35], [6.87, 10.55, 1.09], [8.65, 9.02, 10.85], [8.02, 4.53, 0.15], [7.96, 1.79, 0.74], [11.1, 7.92, 10.95], [6.72, 9.41, 4.6], [0.76, 5.19, 3.66], [8.85, 0.14, 3.67], [5.89, 8.14, 10.94], [1.8, 5.77, 10.78], [2.45, 7.43, 2.69], [5.52, 8.53, 7.04], [10.52, 1.62, 2.26], [3.57, 8.59, 5.0], [7.96, 3.25, 2.98], [5.94, 6.71, 4.78], [5.03, 0.76, 7.5], [2.06, 2.17, 2.88], [7.75, 7.59, 6.31], [3.76, 10.8, 2.25], [1.51, 0.49, 0.24], [4.6, 3.44, 7.38], [5.65, 5.87, 7.09], [9.69, 3.29, 4.91], [1.1, 7.41, 5.3], [9.58, 8.14, 4.39], [7.57, 0.69, 6.83]], "Si": [[8.35, 8.32, 9.4], [3.89, 0.15, 8.4], [3.67, 3.8, 0.72], [6.17, 7.2, 6.38], [10.25, 0.14, 2.9], [8.29, 3.93, 4.44]], "Sn": [[10.65, 3.37, 6.64], [10.55, 6.41, 4.43], [7.69, 7.63, 4.12], [4.92, 9.98, 3.75], [2.61, 2.98, 7.58], [1.03, 2.18, 1.19], [9.83, 8.38, 1.29]]}}, "density": {"method": "The volume that VASP's r²SCAN+rVV10 gave after the learned potential's quench.", "known_error": "It was 4% from the measured density (root mean square) in 45 oxide glasses and dense films.", "g_per_cm3": 5.36}, "thermal_conductivity": {"method": "Calculated by the harmonic theory of Allen and Feldman, in r²SCAN+rVV10 without spin, by our plane-wave PAW DFT code. That relaxed the cell's atoms again at its volume, to 0.003 eV/Å, and found its force constants by perturbation theory, at 500 eV and Γ. They were interpolated to 4×4×4 wavevectors, with the long-ranged forces of the Born charges. A mode's diffusivity sums its couplings to the others by the heat flux, and we gave that sum's delta function a Gaussian's standard deviation of 1.1 meV, which is four spacings of the lower half of the modes. The modes have Bose–Einstein statistics, and the structure is frozen at every temperature. Anharmonicity, the long free paths of sound waves, any electrons' heat and a film's interfaces are left out.", "known_error": "It usually reads low, and it failed its check on films. For about 55 bulk oxide glasses at room temperature, it gave a median 0.8 of the measured value, and 0.65 to 1.1 for eight in ten. About a quarter of those were measured as diffusivities, which we multiplied by our own heat capacities. For 19 oxide and nitride films the median was 0.8 too, but that range was 0.5 to 1.6, and it predicted the changes between one laboratory's films no better than assuming none. In–Zn and In–Ga–Zn oxides read 0.45 to 0.75, and no oxide of Hf or Zr could be checked. Other temperatures are nearly unchecked, and the cold values can be much lower still, as Si₃N₄'s was at 100 K.", "at_300_k_w_per_m_k": 0.597, "along_x_y_and_z_at_300_k_w_per_m_k": [0.634, 0.599, 0.557], "by_temperature_w_per_m_k": {"100 K": 0.366, "150 K": 0.462, "200 K": 0.525, "250 K": 0.567, "300 K": 0.597, "400 K": 0.634, "500 K": 0.655, "600 K": 0.668}}, "dielectric_response": {"method": "Perturbation theory in r²SCAN+rVV10 by our DFT code, on a shifted 2×2×2 mesh, with the ions' part from the harmonic modes at Γ. One soft mode can dominate that part in a cell.", "known_error": "These weren't themselves checked against measurements. In 356 oxide cells both constants were a median 2% above those of a method in VASP, whose static constant erred by about 25% against measured oxides. That one was 1.6 to 1.8 times too high for five of nine films with much La or Zr, and only 0.4 to 0.6 of the four highest measured constants, those of Nb₂O₅, SrTa₂O₆, LaLuO₃ and a bismuth borate.", "electronic_dielectric_constant": 3.55, "static_dielectric_constant": 11.1, "mean_born_charges_e": {"Ge": 3.35, "In": 3.27, "O": -1.9, "Si": 3.2, "Sn": 3.9}}, "run_times": ["r²SCAN+rVV10 relaxation, perturbation theory with a field and Allen–Feldman sums in our DFT code (103 atoms): 667 s on 16 vCPUs (AMD EPYC)."]}